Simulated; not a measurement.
{"formula": "InAlCl4", "space_group": "Pnma", "property": "Bader charges", "method": {"name": "r²SCAN+rVV10, with Bader's analysis of the density", "program": "our DFT code", "known_error": "In our tests on over 100 crystals, our DFT code's and VASP's mean charges of an element differed by 0.01 e in the median, and by about 0.3 e at most, in perchlorates, where our DFT code's match a calculation with all the electrons."}, "notes": ["A Bader charge is not an oxidation state: in a salt it's usually smaller, and in an alloy it also counts how the atoms share the space.", "Our own script averages the atoms' charges, and gives any maximum of the density on a bond between two like atoms of a non-metal or metalloid to those atoms.", "The remaining notes are on the crystal's structure and ground state.", "The gap of a halide in r²SCAN+rVV10 is typically 25 to 35% too narrow, by our tests."], "caution": "The crystal's structure or ground state is in some doubt; see the notes after the results.", "structure": {"cell": {"a": 10.509, "b": 6.948, "c": 9.265}, "sites": [["In", "4c", 0.2013, 0.25, 0.2249], ["Al", "4c", 0.0667, 0.25, 0.6874], ["Cl", "4c", 0.2406, 0.25, 0.566], ["Cl", "4c", 0.4014, 0.25, 0.9473], ["Cl", "8d", 0.0667, 0.0011, 0.8247]], "relaxed_in": "r²SCAN+rVV10", "starting_structure": "a measured one from the Crystallography Open Database"}, "values": {"mean_charges_e": {"In": 0.85, "Al": 2.46, "Cl": -0.83}, "mean_basin_volumes_Å3": {"In": 32.1, "Al": 4.5, "Cl": 33.1}}, "ground_state": {"method": "r²SCAN+rVV10", "program": "our DFT code", "energy_above_hull_meV_per_atom": 0, "magnetic_order": "none"}, "notes_on_the_results": {"notes": ["The remaining notes are on the crystal's structure and ground state.", "Its volume ends 5% smaller than in the measured structure from which it began, which is beyond the usual error."]}, "run_times": {"this_property": ["Our DFT code, r²SCAN+rVV10 single point with Bader charges (24 atoms, 60 k-points): 17 s on 16 vCPUs (AMD EPYC)."]}}